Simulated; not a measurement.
{"material": "amorphous InTaO₄ on GaN", "family": "amorphous insulators on GaN and silicon carbide", "design": {"channel": "GaN", "host": "In", "guest": "Ta", "share": 0.5, "nitrogen": 0}, "what": "one periodic stack of amorphous InTaO₄ and GaN(0001), with two interfaces", "formula": "Ga120In18Ta18H18N120O81", "method": "Quenched from the melt with the learned potential PET-MAD, and partly relaxed in r²SCAN with the channel's inner planes held. The barriers use this stack's line-up, HSE06 edges for the channel, and dielectric-dependent PBE0 edges for the vibrating glass. The channel is two mirrored halves, whose backs are capped with hydrogen and face each other across a gap.", "check_against_measurements": {"summary": "Barriers for holes were compared with 18 photoemission values from three groups, mostly of simple oxides on GaN. A change of insulator within one group's values was 0.63 eV off, against 1.03 eV for predicting no change, but among the metal oxides alone it was hardly better than predicting no change. Barriers for electrons failed the same check (1.6 eV off, no better than no change), and oxynitrides, the interface's own dipole and the other properties are unchecked.", "properties": {"barrier for holes": {"bar": "missed, with an error in a change of 0.63 eV, where 0.5 was allowed and predicting no change gives 1.03", "least_change_taken_as_resolved": "0.65 eV"}}, "failed": {"barrier for electrons": "an error in a change of 1.63 eV, against a bar of 0.50 and 1.60 for predicting no change"}}, "known_limit": "Against 12 measured cases on GaN and SiC, ten of this method's conduction edges were within about 0.8 eV, as often high as low. MgO's was about 3 eV too low, and that of an oxide of Al and Ti 1.5 eV too high. So a change in the barrier for electrons between insulators was no better than predicting none.", "caveats": ["By our own rule, a cell is partly crystallised if its cations' strongest Bragg peak is over half a perfect crystal's. Glassy ones have 0.15 to 0.4 of it, and some lie between.", "The hybrid's gaps of these glasses can miss those of real films by about 2 eV either way. Silica's is 9.9 eV against a measured 8.9 (Afanas'ev and Stesmans, 2000), and MgO's barriers on GaN are 2.3 eV for holes and 0.1 for electrons, against a measured 1.2 and 2.8 (Supardan and colleagues, 2019)."], "against_photoemission": "This very pair wasn't compared. In the check's Ta₂O₅ on GaN, the insulator's conduction edge over the channel's valence edge is 0.78 eV above one group's measured value, and the barrier for holes is 0.44 eV above one group's measured value. This design may miss by another amount.", "quench_ps": 13.8, "partly_crystallised": false, "strongest_bragg_peak_of_the_cations": 0.399, "barriers_ev": {"electrons": 0.261, "holes": 1.298}, "r2scan_gap_at_one_k_point_ev": 2.352, "largest_force_left_ev_angstrom": 0.077, "structure_from_learned_potential": {"lattice_angstrom": [[9.567, 5.524, 0.0], [-9.567, 5.524, 0.0], [0.0, 0.0, 44.861]], "sites_fractional": [["Ga", 0.9955, 0.4966, 0.6258], ["Ga", 0.1669, 0.8323, 0.6245], ["Ga", 0.9985, 0.9974, 0.6259], ["Ga", 0.1632, 0.3283, 0.6251], ["Ga", 0.3297, 0.665, 0.6247], ["Ga", 0.3274, 0.1607, 0.6253], ["Ga", 0.4971, 0.4977, 0.6236], ["Ga", 0.665, 0.8322, 0.626], ["Ga", 0.499, 0.9975, 0.6267], ["Ga", 0.6661, 0.3326, 0.6267], ["Ga", 0.8333, 0.6655, 0.6233], ["Ga", 0.8321, 0.1658, 0.6284], ["N", 0.1624, 0.6627, 0.6109], ["N", 0.3351, 0.9977, 0.6107], ["N", 0.162, 0.1623, 0.6106], ["N", 0.3291, 0.4979, 0.6108], ["N", 0.4988, 0.8312, 0.6116], ["N", 0.4987, 0.33, 0.6112], ["N", 0.6653, 0.6669, 0.6107], ["N", 0.8308, 0.9994, 0.6121], ["N", 0.6656, 0.1646, 0.6128], ["N", 0.8306, 0.4975, 0.611], ["N", 0.0016, 0.8338, 0.6106], ["N", 0.9953, 0.3298, 0.6114], ["Ga", 0.1658, 0.6658, 0.5676], ["Ga", 0.3342, 0.0, 0.5677], ["Ga", 0.166, 0.166, 0.5676], ["Ga", 0.3324, 0.4996, 0.5675], ["Ga", 0.5001, 0.8334, 0.5679], ["Ga", 0.5001, 0.3325, 0.5679], ["Ga", 0.6664, 0.6672, 0.5674], ["Ga", 0.8331, 0.0006, 0.5684], ["Ga", 0.6668, 0.1663, 0.5687], ["Ga", 0.8329, 0.4991, 0.5676], ["Ga", 0.0009, 0.8342, 0.5674], ["Ga", 0.9989, 0.3324, 0.5681], ["N", 0.0, 0.5, 0.5533], ["N", 0.1667, 0.8333, 0.5533], ["N", 0.0, 0.0, 0.5533], ["N", 0.1667, 0.3333, 0.5533], ["N", 0.3333, 0.6667, 0.5533], ["N", 0.3333, 0.1667, 0.5533], ["N", 0.5, 0.5, 0.5533], ["N", 0.6667, 0.8333, 0.5533], ["N", 0.5, 0.0, 0.5533], ["N", 0.6667, 0.3333, 0.5533], ["N", 0.8333, 0.6667, 0.5533], ["N", 0.8333, 0.1667, 0.5533], ["Ga", 0.0, 0.5, 0.5097], ["Ga", 0.1667, 0.8333, 0.5097], ["Ga", 0.0, 0.0, 0.5097], ["Ga", 0.1667, 0.3333, 0.5097], ["Ga", 0.3333, 0.6667, 0.5097], ["Ga", 0.3333, 0.1667, 0.5097], ["Ga", 0.5, 0.5, 0.5097], ["Ga", 0.6667, 0.8333, 0.5097], ["Ga", 0.5, 0.0, 0.5097], ["Ga", 0.6667, 0.3333, 0.5097], ["Ga", 0.8333, 0.6667, 0.5097], ["Ga", 0.8333, 0.1667, 0.5097], ["N", 0.1667, 0.6667, 0.4954], ["N", 0.3333, 1.0, 0.4954], ["N", 0.1667, 0.1667, 0.4954], ["N", 0.3333, 0.5, 0.4954], ["N", 0.5, 0.8333, 0.4954], ["N", 0.5, 0.3333, 0.4954], ["N", 0.6667, 0.6667, 0.4954], ["N", 0.8333, 1.0, 0.4954], ["N", 0.6667, 0.1667, 0.4954], ["N", 0.8333, 0.5, 0.4954], ["N", 0.0, 0.8333, 0.4954], ["N", 1.0, 0.3333, 0.4954], ["Ga", 0.1667, 0.6667, 0.4518], ["Ga", 0.3333, 1.0, 0.4518], ["Ga", 0.1667, 0.1667, 0.4518], ["Ga", 0.3333, 0.5, 0.4518], ["Ga", 0.5, 0.8333, 0.4518], ["Ga", 0.5, 0.3333, 0.4518], ["Ga", 0.6667, 0.6667, 0.4518], ["Ga", 0.8333, 1.0, 0.4518], ["Ga", 0.6667, 0.1667, 0.4518], ["Ga", 0.8333, 0.5, 0.4518], ["Ga", 0.0, 0.8333, 0.4518], ["Ga", 1.0, 0.3333, 0.4518], ["N", 0.0, 0.5, 0.4375], ["N", 0.1667, 0.8333, 0.4375], ["N", 0.0, 0.0, 0.4375], ["N", 0.1667, 0.3333, 0.4375], ["N", 0.3333, 0.6667, 0.4375], ["N", 0.3333, 0.1667, 0.4375], ["N", 0.5, 0.5, 0.4375], ["N", 0.6667, 0.8333, 0.4375], ["N", 0.5, 0.0, 0.4375], ["N", 0.6667, 0.3333, 0.4375], ["N", 0.8333, 0.6667, 0.4375], ["N", 0.8333, 0.1667, 0.4375], ["Ga", 0.0, 0.5, 0.3939], ["Ga", 0.1667, 0.8333, 0.3939], ["Ga", 0.0, 0.0, 0.3939], ["Ga", 0.1667, 0.3333, 0.3939], ["Ga", 0.3333, 0.6667, 0.3939], ["Ga", 0.3333, 0.1667, 0.3939], ["Ga", 0.5, 0.5, 0.3939], ["Ga", 0.6667, 0.8333, 0.3939], ["Ga", 0.5, 0.0, 0.3939], ["Ga", 0.6667, 0.3333, 0.3939], ["Ga", 0.8333, 0.6667, 0.3939], ["Ga", 0.8333, 0.1667, 0.3939], ["N", 0.1667, 0.6667, 0.3796], ["N", 0.3333, 1.0, 0.3796], ["N", 0.1667, 0.1667, 0.3796], ["N", 0.3333, 0.5, 0.3796], ["N", 0.5, 0.8333, 0.3796], ["N", 0.5, 0.3333, 0.3796], ["N", 0.6667, 0.6667, 0.3796], ["N", 0.8333, 1.0, 0.3796], ["N", 0.6667, 0.1667, 0.3796], ["N", 0.8333, 0.5, 0.3796], ["N", 0.0, 0.8333, 0.3796], ["N", 1.0, 0.3333, 0.3796], ["H", 0.3333, 1.0, 0.3569], ["H", 0.1667, 0.1667, 0.3569], ["H", 0.3333, 0.5, 0.3569], ["H", 0.5, 0.8333, 0.3569], ["H", 0.6667, 0.6667, 0.3569], ["H", 0.6667, 0.1667, 0.3569], ["H", 0.8333, 0.5, 0.3569], ["H", 0.0, 0.8333, 0.3569], ["H", 1.0, 0.3333, 0.3569], ["Ga", 0.9983, 0.5006, 0.0001], ["Ga", 0.1661, 0.8329, 0.0011], ["Ga", 0.0032, 0.0052, 0.9995], ["Ga", 0.1646, 0.3367, 0.0006], ["Ga", 0.3318, 0.6662, 0.0012], ["Ga", 0.336, 0.172, 0.9981], ["Ga", 0.4955, 0.5008, 0.0004], ["Ga", 0.6632, 0.8353, 0.0016], ["Ga", 0.496, 0.9995, 0.0003], ["Ga", 0.6621, 0.3356, 0.9995], ["Ga", 0.8349, 0.6743, 0.9997], ["Ga", 0.8301, 0.172, 0.0002], ["N", 0.1644, 0.6638, 0.0149], ["N", 0.3311, 0.0029, 0.0137], ["N", 0.1712, 0.1728, 0.0137], ["N", 0.3317, 0.5015, 0.0157], ["N", 0.4963, 0.8343, 0.0156], ["N", 0.5, 0.337, 0.0144], ["N", 0.6652, 0.6675, 0.0136], ["N", 0.8327, 0.0049, 0.0139], ["N", 0.6622, 0.1683, 0.0138], ["N", 0.831, 0.5029, 0.0134], ["N", 0.0012, 0.838, 0.0148], ["N", 0.9963, 0.3346, 0.0145], ["Ga", 0.1665, 0.6659, 0.0581], ["Ga", 0.3331, 0.0008, 0.0574], ["Ga", 0.1679, 0.1676, 0.0573], ["Ga", 0.3333, 0.5002, 0.0583], ["Ga", 0.4994, 0.8334, 0.0583], ["Ga", 0.4999, 0.3335, 0.0576], ["Ga", 0.6665, 0.6664, 0.0576], ["Ga", 0.8338, 0.0011, 0.0575], ["Ga", 0.6661, 0.1668, 0.0576], ["Ga", 0.8329, 0.5004, 0.0573], ["Ga", 0.0001, 0.8341, 0.0579], ["Ga", 0.9997, 0.3336, 0.058], ["N", 0.0, 0.5, 0.0722], ["N", 0.1667, 0.8333, 0.0722], ["N", 0.0, 0.0, 0.0722], ["N", 0.1667, 0.3333, 0.0722], ["N", 0.3333, 0.6667, 0.0722], ["N", 0.3333, 0.1667, 0.0722], ["N", 0.5, 0.5, 0.0722], ["N", 0.6667, 0.8333, 0.0722], ["N", 0.5, 0.0, 0.0722], ["N", 0.6667, 0.3333, 0.0722], ["N", 0.8333, 0.6667, 0.0722], ["N", 0.8333, 0.1667, 0.0722], ["Ga", 0.0, 0.5, 0.1158], ["Ga", 0.1667, 0.8333, 0.1158], ["Ga", 0.0, 0.0, 0.1158], ["Ga", 0.1667, 0.3333, 0.1158], ["Ga", 0.3333, 0.6667, 0.1158], ["Ga", 0.3333, 0.1667, 0.1158], ["Ga", 0.5, 0.5, 0.1158], ["Ga", 0.6667, 0.8333, 0.1158], ["Ga", 0.5, 0.0, 0.1158], ["Ga", 0.6667, 0.3333, 0.1158], ["Ga", 0.8333, 0.6667, 0.1158], ["Ga", 0.8333, 0.1667, 0.1158], ["N", 0.1667, 0.6667, 0.1301], ["N", 0.3333, 1.0, 0.1301], ["N", 0.1667, 0.1667, 0.1301], ["N", 0.3333, 0.5, 0.1301], ["N", 0.5, 0.8333, 0.1301], ["N", 0.5, 0.3333, 0.1301], ["N", 0.6667, 0.6667, 0.1301], ["N", 0.8333, 1.0, 0.1301], ["N", 0.6667, 0.1667, 0.1301], ["N", 0.8333, 0.5, 0.1301], ["N", 0.0, 0.8333, 0.1301], ["N", 1.0, 0.3333, 0.1301], ["Ga", 0.1667, 0.6667, 0.1737], ["Ga", 0.3333, 1.0, 0.1737], ["Ga", 0.1667, 0.1667, 0.1737], ["Ga", 0.3333, 0.5, 0.1737], ["Ga", 0.5, 0.8333, 0.1737], ["Ga", 0.5, 0.3333, 0.1737], ["Ga", 0.6667, 0.6667, 0.1737], ["Ga", 0.8333, 1.0, 0.1737], ["Ga", 0.6667, 0.1667, 0.1737], ["Ga", 0.8333, 0.5, 0.1737], ["Ga", 0.0, 0.8333, 0.1737], ["Ga", 1.0, 0.3333, 0.1737], ["N", 0.0, 0.5, 0.188], ["N", 0.1667, 0.8333, 0.188], ["N", 0.0, 0.0, 0.188], ["N", 0.1667, 0.3333, 0.188], ["N", 0.3333, 0.6667, 0.188], ["N", 0.3333, 0.1667, 0.188], ["N", 0.5, 0.5, 0.188], ["N", 0.6667, 0.8333, 0.188], ["N", 0.5, 0.0, 0.188], ["N", 0.6667, 0.3333, 0.188], ["N", 0.8333, 0.6667, 0.188], ["N", 0.8333, 0.1667, 0.188], ["Ga", 0.0, 0.5, 0.2316], ["Ga", 0.1667, 0.8333, 0.2316], ["Ga", 0.0, 0.0, 0.2316], ["Ga", 0.1667, 0.3333, 0.2316], ["Ga", 0.3333, 0.6667, 0.2316], ["Ga", 0.3333, 0.1667, 0.2316], ["Ga", 0.5, 0.5, 0.2316], ["Ga", 0.6667, 0.8333, 0.2316], ["Ga", 0.5, 0.0, 0.2316], ["Ga", 0.6667, 0.3333, 0.2316], ["Ga", 0.8333, 0.6667, 0.2316], ["Ga", 0.8333, 0.1667, 0.2316], ["N", 0.1667, 0.6667, 0.2458], ["N", 0.3333, 1.0, 0.2458], ["N", 0.1667, 0.1667, 0.2458], ["N", 0.3333, 0.5, 0.2458], ["N", 0.5, 0.8333, 0.2458], ["N", 0.5, 0.3333, 0.2458], ["N", 0.6667, 0.6667, 0.2458], ["N", 0.8333, 1.0, 0.2458], ["N", 0.6667, 0.1667, 0.2458], ["N", 0.8333, 0.5, 0.2458], ["N", 0.0, 0.8333, 0.2458], ["N", 1.0, 0.3333, 0.2458], ["H", 0.3333, 1.0, 0.2686], ["H", 0.1667, 0.1667, 0.2686], ["H", 0.3333, 0.5, 0.2686], ["H", 0.5, 0.8333, 0.2686], ["H", 0.6667, 0.6667, 0.2686], ["H", 0.6667, 0.1667, 0.2686], ["H", 0.8333, 0.5, 0.2686], ["H", 0.0, 0.8333, 0.2686], ["H", 1.0, 0.3333, 0.2686], ["In", 0.1859, 0.6816, 0.8038], ["Ta", 0.0314, 0.7173, 0.7393], ["O", 0.829, 0.1981, 0.9575], ["Ta", 0.8255, 0.8115, 0.6894], ["O", 0.1304, 0.1636, 0.7362], ["O", 0.294, 0.7459, 0.8494], ["O", 0.6934, 0.1808, 0.724], ["O", 0.5906, 0.2559, 0.8414], ["O", 0.1326, 0.9019, 0.7566], ["O", 0.3297, 0.2568, 0.7891], ["O", 0.7109, 0.5352, 0.785], ["O", 0.0621, 0.7808, 0.8185], ["O", 0.1293, 0.3223, 0.7971], ["O", 0.4898, 0.4915, 0.6642], ["O", 0.4911, 0.5029, 0.8189], ["O", 0.6649, 0.8277, 0.6689], ["In", 0.8456, 0.02, 0.9413], ["O", 0.827, 0.1647, 0.6706], ["O", 0.8449, 0.9798, 0.8394], ["O", 0.7787, 0.6959, 0.8364], ["In", 0.2436, 0.8972, 0.8762], ["O", 0.9244, 0.0538, 0.8967], ["O", 0.8365, 0.8207, 0.7872], ["Ta", 0.488, 0.8333, 0.9368], ["Ta", 0.4613, 0.2493, 0.9206], ["O", 0.7565, 0.7621, 0.8904], ["O", 0.4805, 0.3277, 0.7285], ["O", 0.383, 0.8405, 0.7917], ["O", 0.5481, 0.7878, 0.8599], ["O", 0.2825, 0.3051, 0.9136], ["Ta", 0.4674, 0.757, 0.7633], ["O", 0.0104, 0.3418, 0.7194], ["Ta", 0.3577, 0.6537, 0.8769], ["O", 0.3117, 0.15, 0.6651], ["O", 0.103, 0.2565, 0.8504], ["In", 0.3092, 0.128, 0.7465], ["O", 0.5562, 0.6428, 0.7623], ["O", 0.8387, 0.9835, 0.7162], ["O", 0.4506, 0.7901, 0.7179], ["O", 0.8541, 0.5396, 0.7241], ["O", 0.3059, 0.4879, 0.7165], ["In", 0.0118, 0.1659, 0.6939], ["O", 0.0486, 0.0482, 0.8042], ["O", 0.3197, 0.2375, 0.8479], ["O", 0.3562, 0.669, 0.9598], ["O", 0.6635, 0.6616, 0.7106], ["Ta", 0.2953, 0.3556, 0.8229], ["O", 0.9678, 0.4949, 0.9576], ["In", 0.7345, 0.566, 0.8799], ["O", 0.3805, 0.9876, 0.8389], ["Ta", 0.9658, 0.8697, 0.8257], ["O", 0.2799, 0.5972, 0.771], ["O", 0.0697, 0.7677, 0.9019], ["O", 0.659, 0.3265, 0.9575], ["O", 0.3051, 0.5105, 0.8483], ["Ta", 0.7129, 0.2373, 0.8649], ["O", 0.9885, 0.4909, 0.6669], ["O", 0.6605, 0.9457, 0.9123], ["Ta", 0.7471, 0.9142, 0.8779], ["Ta", 0.6589, 0.1418, 0.7669], ["Ta", 0.6497, 0.6596, 0.8018], ["O", 0.8665, 0.7058, 0.9587], ["O", 0.1658, 0.7018, 0.7168], ["Ta", 0.8094, 0.3414, 0.9335], ["O", 0.1519, 0.7866, 0.9617], ["O", 0.4596, 0.6458, 0.9118], ["O", 0.3277, 0.6712, 0.6666], ["O", 0.3275, 0.0977, 0.8979], ["O", 0.1959, 0.5134, 0.9004], ["O", 0.8689, 0.1211, 0.7778], ["O", 0.4992, 0.9706, 0.6687], ["O", 0.6383, 0.0393, 0.8625], ["O", 0.8149, 0.4585, 0.8559], ["In", 0.8303, 0.3589, 0.6975], ["O", 0.1494, 0.3235, 0.6656], ["In", 0.1725, 0.3824, 0.7515], ["O", 0.1659, 0.3848, 0.9611], ["O", 0.1993, 0.8413, 0.6647], ["In", 0.6597, 0.5108, 0.7397], ["In", 0.1572, 0.4971, 0.6887], ["O", 0.9309, 0.8108, 0.723], ["Ta", 0.5026, 0.906, 0.8298], ["O", 0.9694, 0.9832, 0.6671], ["In", 0.9549, 0.9815, 0.756], ["In", 0.4753, 0.3127, 0.6832], ["Ta", 0.9511, 0.1583, 0.8146], ["In", 0.1488, 0.1432, 0.8838], ["O", 0.0141, 0.0325, 0.9599], ["O", 0.4835, 0.1337, 0.7721], ["O", 0.8622, 0.2428, 0.8377], ["Ta", 0.3158, 0.4687, 0.935], ["O", 0.8456, 0.6949, 0.6636], ["O", 0.563, 0.7837, 0.8048], ["O", 0.6657, 0.3362, 0.6682], ["O", 0.6564, 0.8521, 0.9612], ["O", 0.0128, 0.6162, 0.7739], ["O", 0.6283, 0.2277, 0.906], ["In", 0.4775, 0.6349, 0.692], ["Ta", 0.3278, 0.8593, 0.6929], ["O", 0.4541, 0.4796, 0.96], ["O", 0.8796, 0.304, 0.8962], ["In", 0.4177, 0.1622, 0.8151], ["O", 0.4818, 0.9692, 0.9594], ["O", 0.3785, 0.1923, 0.9582], ["Ta", 0.9963, 0.6793, 0.9378], ["O", 0.6258, 0.0552, 0.8072], ["O", 0.3696, 0.8206, 0.9032], ["O", 0.0464, 0.5106, 0.8268], ["O", 0.7796, 0.3184, 0.7806], ["O", 0.6111, 0.9481, 0.755], ["In", 0.6658, 0.0021, 0.6997], ["O", 0.5516, 0.4231, 0.9018], ["In", 0.048, 0.4103, 0.8648], ["O", 0.35, 0.0022, 0.7164], ["O", 0.0813, 0.9556, 0.8604], ["O", 0.8404, 0.5152, 0.9149], ["In", 0.8576, 0.4875, 0.8087]]}, "structure_after_r2scan": {"lattice_angstrom": [[9.567, 5.524, 0.0], [-9.567, 5.524, 0.0], [0.0, 0.0, 44.861]], "sites_fractional": [["Ga", 0.9974, 0.497, 0.6258], ["Ga", 0.1687, 0.8327, 0.6245], ["Ga", 0.0001, 0.9976, 0.6254], ["Ga", 0.1647, 0.3288, 0.6249], ["Ga", 0.3314, 0.6654, 0.6245], ["Ga", 0.3292, 0.1612, 0.6252], ["Ga", 0.4985, 0.4974, 0.6233], ["Ga", 0.6671, 0.8326, 0.6257], ["Ga", 0.5008, 0.998, 0.6264], ["Ga", 0.668, 0.3327, 0.6265], ["Ga", 0.8351, 0.6659, 0.623], ["Ga", 0.8339, 0.166, 0.6281], ["N", 0.1641, 0.6632, 0.611], ["N", 0.3367, 0.9981, 0.6107], ["N", 0.1638, 0.1629, 0.6106], ["N", 0.3307, 0.4984, 0.6107], ["N", 0.5006, 0.8316, 0.6115], ["N", 0.5005, 0.3301, 0.6111], ["N", 0.6669, 0.6671, 0.6107], ["N", 0.8325, 0.9997, 0.612], ["N", 0.6673, 0.1648, 0.6127], ["N", 0.8325, 0.4978, 0.611], ["N", 0.0036, 0.8342, 0.6105], ["N", 0.9969, 0.3302, 0.6113], ["Ga", 0.1659, 0.6659, 0.5676], ["Ga", 0.3344, 0.0001, 0.5676], ["Ga", 0.1663, 0.1662, 0.5675], ["Ga", 0.3325, 0.4996, 0.5674], ["Ga", 0.5003, 0.8335, 0.5678], ["Ga", 0.5004, 0.3324, 0.5678], ["Ga", 0.6666, 0.6673, 0.5673], ["Ga", 0.8333, 0.0007, 0.5682], ["Ga", 0.667, 0.1663, 0.5685], ["Ga", 0.8332, 0.4991, 0.5676], ["Ga", 0.0012, 0.8343, 0.5673], ["Ga", 0.9991, 0.3325, 0.5681], ["N", 0.0, 0.5, 0.5533], ["N", 0.1667, 0.8333, 0.5533], ["N", 0.0, 0.0, 0.5533], ["N", 0.1667, 0.3333, 0.5533], ["N", 0.3333, 0.6667, 0.5533], ["N", 0.3333, 0.1667, 0.5533], ["N", 0.5, 0.5, 0.5533], ["N", 0.6667, 0.8333, 0.5533], ["N", 0.5, 0.0, 0.5533], ["N", 0.6667, 0.3333, 0.5533], ["N", 0.8333, 0.6667, 0.5533], ["N", 0.8333, 0.1667, 0.5533], ["Ga", 0.0, 0.5, 0.5097], ["Ga", 0.1667, 0.8333, 0.5097], ["Ga", 0.0, 0.0, 0.5097], ["Ga", 0.1667, 0.3333, 0.5097], ["Ga", 0.3333, 0.6667, 0.5097], ["Ga", 0.3333, 0.1667, 0.5097], ["Ga", 0.5, 0.5, 0.5097], ["Ga", 0.6667, 0.8333, 0.5097], ["Ga", 0.5, 0.0, 0.5097], ["Ga", 0.6667, 0.3333, 0.5097], ["Ga", 0.8333, 0.6667, 0.5097], ["Ga", 0.8333, 0.1667, 0.5097], ["N", 0.1667, 0.6667, 0.4954], ["N", 0.3333, 1.0, 0.4954], ["N", 0.1667, 0.1667, 0.4954], ["N", 0.3333, 0.5, 0.4954], ["N", 0.5, 0.8333, 0.4954], ["N", 0.5, 0.3333, 0.4954], ["N", 0.6667, 0.6667, 0.4954], ["N", 0.8333, 1.0, 0.4954], ["N", 0.6667, 0.1667, 0.4954], ["N", 0.8333, 0.5, 0.4954], ["N", 0.0, 0.8333, 0.4954], ["N", 1.0, 0.3333, 0.4954], ["Ga", 0.1667, 0.6667, 0.4518], ["Ga", 0.3333, 1.0, 0.4518], ["Ga", 0.1667, 0.1667, 0.4518], ["Ga", 0.3333, 0.5, 0.4518], ["Ga", 0.5, 0.8333, 0.4518], ["Ga", 0.5, 0.3333, 0.4518], ["Ga", 0.6667, 0.6667, 0.4518], ["Ga", 0.8333, 1.0, 0.4518], ["Ga", 0.6667, 0.1667, 0.4518], ["Ga", 0.8333, 0.5, 0.4518], ["Ga", 0.0, 0.8333, 0.4518], ["Ga", 1.0, 0.3333, 0.4518], ["N", 0.0, 0.5, 0.4375], ["N", 0.1667, 0.8333, 0.4375], ["N", 0.0, 0.0, 0.4375], ["N", 0.1667, 0.3333, 0.4375], ["N", 0.3333, 0.6667, 0.4375], ["N", 0.3333, 0.1667, 0.4375], ["N", 0.5, 0.5, 0.4375], ["N", 0.6667, 0.8333, 0.4375], ["N", 0.5, 0.0, 0.4375], ["N", 0.6667, 0.3333, 0.4375], ["N", 0.8333, 0.6667, 0.4375], ["N", 0.8333, 0.1667, 0.4375], ["Ga", 0.0, 0.5, 0.3939], ["Ga", 0.1667, 0.8333, 0.3939], ["Ga", 0.0, 0.0, 0.3939], ["Ga", 0.1667, 0.3333, 0.3939], ["Ga", 0.3333, 0.6667, 0.3939], ["Ga", 0.3333, 0.1667, 0.3939], ["Ga", 0.5, 0.5, 0.3939], ["Ga", 0.6667, 0.8333, 0.3939], ["Ga", 0.5, 0.0, 0.3939], ["Ga", 0.6667, 0.3333, 0.3939], ["Ga", 0.8333, 0.6667, 0.3939], ["Ga", 0.8333, 0.1667, 0.3939], ["N", 0.1667, 0.6667, 0.3796], ["N", 0.3333, 1.0, 0.3796], ["N", 0.1667, 0.1667, 0.3796], ["N", 0.3333, 0.5, 0.3796], ["N", 0.5, 0.8333, 0.3796], ["N", 0.5, 0.3333, 0.3796], ["N", 0.6667, 0.6667, 0.3796], ["N", 0.8333, 1.0, 0.3796], ["N", 0.6667, 0.1667, 0.3796], ["N", 0.8333, 0.5, 0.3796], ["N", 0.0, 0.8333, 0.3796], ["N", 1.0, 0.3333, 0.3796], ["H", 0.3333, 1.0, 0.3569], ["H", 0.1667, 0.1667, 0.3569], ["H", 0.3333, 0.5, 0.3569], ["H", 0.5, 0.8333, 0.3569], ["H", 0.6667, 0.6667, 0.3569], ["H", 0.6667, 0.1667, 0.3569], ["H", 0.8333, 0.5, 0.3569], ["H", 0.0, 0.8333, 0.3569], ["H", 1.0, 0.3333, 0.3569], ["Ga", 0.0002, 0.5003, 0.0002], ["Ga", 0.1678, 0.8327, 0.0014], ["Ga", 0.0055, 0.0049, 0.9998], ["Ga", 0.167, 0.3367, 0.0006], ["Ga", 0.3341, 0.6658, 0.001], ["Ga", 0.3372, 0.1709, 0.9982], ["Ga", 0.498, 0.4999, 0.0004], ["Ga", 0.6656, 0.835, 0.0018], ["Ga", 0.4974, 0.9987, 0.0002], ["Ga", 0.6632, 0.3344, 0.9989], ["Ga", 0.8372, 0.674, 0.9993], ["Ga", 0.8322, 0.1717, 0.0003], ["N", 0.1666, 0.6635, 0.0148], ["N", 0.3331, 0.0023, 0.0138], ["N", 0.1729, 0.1727, 0.0139], ["N", 0.3342, 0.5013, 0.0155], ["N", 0.4983, 0.834, 0.0155], ["N", 0.5019, 0.3361, 0.0143], ["N", 0.6676, 0.6672, 0.0135], ["N", 0.8348, 0.0051, 0.014], ["N", 0.6639, 0.168, 0.0136], ["N", 0.8322, 0.502, 0.0131], ["N", 0.0027, 0.8372, 0.0149], ["N", 0.9988, 0.3347, 0.0145], ["Ga", 0.1668, 0.6659, 0.0581], ["Ga", 0.3334, 0.0008, 0.0575], ["Ga", 0.1682, 0.1677, 0.0574], ["Ga", 0.3335, 0.5002, 0.0583], ["Ga", 0.4995, 0.8334, 0.0583], ["Ga", 0.5002, 0.3335, 0.0576], ["Ga", 0.6668, 0.6662, 0.0576], ["Ga", 0.8341, 0.0012, 0.0577], ["Ga", 0.6661, 0.1669, 0.0575], ["Ga", 0.8328, 0.5002, 0.0572], ["Ga", 0.0002, 0.8339, 0.0579], ["Ga", 0.0001, 0.3336, 0.058], ["N", 0.0, 0.5, 0.0722], ["N", 0.1667, 0.8333, 0.0722], ["N", 0.0, 0.0, 0.0722], ["N", 0.1667, 0.3333, 0.0722], ["N", 0.3333, 0.6667, 0.0722], ["N", 0.3333, 0.1667, 0.0722], ["N", 0.5, 0.5, 0.0722], ["N", 0.6667, 0.8333, 0.0722], ["N", 0.5, 0.0, 0.0722], ["N", 0.6667, 0.3333, 0.0722], ["N", 0.8333, 0.6667, 0.0722], ["N", 0.8333, 0.1667, 0.0722], ["Ga", 0.0, 0.5, 0.1158], ["Ga", 0.1667, 0.8333, 0.1158], ["Ga", 0.0, 0.0, 0.1158], ["Ga", 0.1667, 0.3333, 0.1158], ["Ga", 0.3333, 0.6667, 0.1158], ["Ga", 0.3333, 0.1667, 0.1158], ["Ga", 0.5, 0.5, 0.1158], ["Ga", 0.6667, 0.8333, 0.1158], ["Ga", 0.5, 0.0, 0.1158], ["Ga", 0.6667, 0.3333, 0.1158], ["Ga", 0.8333, 0.6667, 0.1158], ["Ga", 0.8333, 0.1667, 0.1158], ["N", 0.1667, 0.6667, 0.1301], ["N", 0.3333, 1.0, 0.1301], ["N", 0.1667, 0.1667, 0.1301], ["N", 0.3333, 0.5, 0.1301], ["N", 0.5, 0.8333, 0.1301], ["N", 0.5, 0.3333, 0.1301], ["N", 0.6667, 0.6667, 0.1301], ["N", 0.8333, 1.0, 0.1301], ["N", 0.6667, 0.1667, 0.1301], ["N", 0.8333, 0.5, 0.1301], ["N", 0.0, 0.8333, 0.1301], ["N", 1.0, 0.3333, 0.1301], ["Ga", 0.1667, 0.6667, 0.1737], ["Ga", 0.3333, 1.0, 0.1737], ["Ga", 0.1667, 0.1667, 0.1737], ["Ga", 0.3333, 0.5, 0.1737], ["Ga", 0.5, 0.8333, 0.1737], ["Ga", 0.5, 0.3333, 0.1737], ["Ga", 0.6667, 0.6667, 0.1737], ["Ga", 0.8333, 1.0, 0.1737], ["Ga", 0.6667, 0.1667, 0.1737], ["Ga", 0.8333, 0.5, 0.1737], ["Ga", 0.0, 0.8333, 0.1737], ["Ga", 1.0, 0.3333, 0.1737], ["N", 0.0, 0.5, 0.188], ["N", 0.1667, 0.8333, 0.188], ["N", 0.0, 0.0, 0.188], ["N", 0.1667, 0.3333, 0.188], ["N", 0.3333, 0.6667, 0.188], ["N", 0.3333, 0.1667, 0.188], ["N", 0.5, 0.5, 0.188], ["N", 0.6667, 0.8333, 0.188], ["N", 0.5, 0.0, 0.188], ["N", 0.6667, 0.3333, 0.188], ["N", 0.8333, 0.6667, 0.188], ["N", 0.8333, 0.1667, 0.188], ["Ga", 0.0, 0.5, 0.2316], ["Ga", 0.1667, 0.8333, 0.2316], ["Ga", 0.0, 0.0, 0.2316], ["Ga", 0.1667, 0.3333, 0.2316], ["Ga", 0.3333, 0.6667, 0.2316], ["Ga", 0.3333, 0.1667, 0.2316], ["Ga", 0.5, 0.5, 0.2316], ["Ga", 0.6667, 0.8333, 0.2316], ["Ga", 0.5, 0.0, 0.2316], ["Ga", 0.6667, 0.3333, 0.2316], ["Ga", 0.8333, 0.6667, 0.2316], ["Ga", 0.8333, 0.1667, 0.2316], ["N", 0.1667, 0.6667, 0.2458], ["N", 0.3333, 1.0, 0.2458], ["N", 0.1667, 0.1667, 0.2458], ["N", 0.3333, 0.5, 0.2458], ["N", 0.5, 0.8333, 0.2458], ["N", 0.5, 0.3333, 0.2458], ["N", 0.6667, 0.6667, 0.2458], ["N", 0.8333, 1.0, 0.2458], ["N", 0.6667, 0.1667, 0.2458], ["N", 0.8333, 0.5, 0.2458], ["N", 0.0, 0.8333, 0.2458], ["N", 1.0, 0.3333, 0.2458], ["H", 0.3333, 1.0, 0.2686], ["H", 0.1667, 0.1667, 0.2686], ["H", 0.3333, 0.5, 0.2686], ["H", 0.5, 0.8333, 0.2686], ["H", 0.6667, 0.6667, 0.2686], ["H", 0.6667, 0.1667, 0.2686], ["H", 0.8333, 0.5, 0.2686], ["H", 0.0, 0.8333, 0.2686], ["H", 1.0, 0.3333, 0.2686], ["In", 0.1966, 0.68, 0.8041], ["Ta", 0.036, 0.7145, 0.7394], ["O", 0.8337, 0.1983, 0.9577], ["Ta", 0.8316, 0.8113, 0.6893], ["O", 0.1392, 0.1653, 0.7361], ["O", 0.3029, 0.7419, 0.8498], ["O", 0.6991, 0.1782, 0.724], ["O", 0.6013, 0.2529, 0.8397], ["O", 0.1343, 0.9024, 0.7563], ["O", 0.3387, 0.2539, 0.7888], ["O", 0.7227, 0.5361, 0.7846], ["O", 0.0774, 0.7833, 0.8185], ["O", 0.1409, 0.3217, 0.7972], ["O", 0.4925, 0.4909, 0.6639], ["O", 0.5033, 0.4997, 0.8188], ["O", 0.6703, 0.8286, 0.6687], ["In", 0.8524, 0.0216, 0.9413], ["O", 0.8307, 0.1647, 0.6704], ["O", 0.8555, 0.9787, 0.8397], ["O", 0.792, 0.6931, 0.8366], ["In", 0.2568, 0.8964, 0.8774], ["O", 0.9357, 0.0567, 0.897], ["O", 0.8493, 0.822, 0.7882], ["Ta", 0.4965, 0.8314, 0.9372], ["Ta", 0.4704, 0.2519, 0.9217], ["O", 0.768, 0.7639, 0.8903], ["O", 0.4886, 0.3274, 0.7286], ["O", 0.3942, 0.839, 0.7915], ["O", 0.5597, 0.7868, 0.8599], ["O", 0.2962, 0.3043, 0.9137], ["Ta", 0.4775, 0.7548, 0.7631], ["O", 0.0161, 0.3412, 0.7194], ["Ta", 0.3706, 0.6524, 0.8767], ["O", 0.3159, 0.1508, 0.6651], ["O", 0.1147, 0.257, 0.8505], ["In", 0.3172, 0.1298, 0.7466], ["O", 0.57, 0.6438, 0.7624], ["O", 0.8468, 0.9839, 0.716], ["O", 0.4588, 0.7928, 0.7176], ["O", 0.8605, 0.5387, 0.7242], ["O", 0.3123, 0.4897, 0.7164], ["In", 0.017, 0.1658, 0.6937], ["O", 0.062, 0.0486, 0.8055], ["O", 0.3291, 0.2349, 0.8479], ["O", 0.362, 0.6662, 0.9598], ["O", 0.6676, 0.6607, 0.7096], ["Ta", 0.3065, 0.3544, 0.8227], ["O", 0.9734, 0.4949, 0.9578], ["In", 0.7449, 0.5665, 0.8802], ["O", 0.3908, 0.9836, 0.839], ["Ta", 0.9794, 0.8693, 0.8264], ["O", 0.2903, 0.5951, 0.7712], ["O", 0.079, 0.7614, 0.9018], ["O", 0.6591, 0.3234, 0.9565], ["O", 0.3185, 0.5108, 0.8476], ["Ta", 0.7223, 0.2376, 0.8644], ["O", 0.9921, 0.4907, 0.6669], ["O", 0.6692, 0.9464, 0.9124], ["Ta", 0.7595, 0.917, 0.8781], ["Ta", 0.6664, 0.1395, 0.7668], ["Ta", 0.6624, 0.6592, 0.8024], ["O", 0.8698, 0.7034, 0.9584], ["O", 0.1726, 0.7029, 0.717], ["Ta", 0.8147, 0.34, 0.933], ["O", 0.1572, 0.7889, 0.9619], ["O", 0.4697, 0.6453, 0.9123], ["O", 0.331, 0.6717, 0.6665], ["O", 0.3426, 0.0983, 0.8985], ["O", 0.2084, 0.5096, 0.9001], ["O", 0.8835, 0.1185, 0.7778], ["O", 0.5032, 0.9715, 0.6685], ["O", 0.6498, 0.0384, 0.8622], ["O", 0.8227, 0.455, 0.8559], ["In", 0.834, 0.3565, 0.6972], ["O", 0.1522, 0.3246, 0.6654], ["In", 0.1796, 0.3808, 0.7513], ["O", 0.1733, 0.3809, 0.9607], ["O", 0.2039, 0.8424, 0.6647], ["In", 0.6661, 0.5138, 0.7395], ["In", 0.1613, 0.4979, 0.6889], ["O", 0.9322, 0.8056, 0.7232], ["Ta", 0.515, 0.9051, 0.8298], ["O", 0.974, 0.9832, 0.6667], ["In", 0.9648, 0.9803, 0.7559], ["In", 0.4797, 0.3134, 0.6833], ["Ta", 0.9633, 0.1574, 0.8149], ["In", 0.1603, 0.1431, 0.8839], ["O", 0.017, 0.028, 0.9602], ["O", 0.4918, 0.1305, 0.7721], ["O", 0.8728, 0.2417, 0.8379], ["Ta", 0.3242, 0.4672, 0.9351], ["O", 0.8506, 0.6951, 0.6632], ["O", 0.5719, 0.78, 0.8047], ["O", 0.6697, 0.336, 0.6681], ["O", 0.6626, 0.8501, 0.9613], ["O", 0.0225, 0.6152, 0.774], ["O", 0.6391, 0.2303, 0.9053], ["In", 0.4822, 0.6361, 0.6914], ["Ta", 0.3328, 0.8608, 0.6927], ["O", 0.4637, 0.478, 0.9598], ["O", 0.8887, 0.3041, 0.8965], ["In", 0.4236, 0.1568, 0.8153], ["O", 0.4873, 0.9666, 0.9594], ["O", 0.3795, 0.1872, 0.9585], ["Ta", 0.0028, 0.6788, 0.9382], ["O", 0.6389, 0.0517, 0.8069], ["O", 0.3812, 0.819, 0.903], ["O", 0.0554, 0.5087, 0.8268], ["O", 0.7901, 0.3154, 0.7805], ["O", 0.6215, 0.9464, 0.7551], ["In", 0.671, 0.9999, 0.6994], ["O", 0.5619, 0.424, 0.9019], ["In", 0.058, 0.4091, 0.8649], ["O", 0.3551, 0.0026, 0.7165], ["O", 0.0933, 0.9537, 0.8614], ["O", 0.8485, 0.5148, 0.9149], ["In", 0.8666, 0.4843, 0.8086]]}, "definitions": "The barrier for holes is the channel's valence edge less the insulator's, and that for electrons is the insulator's conduction edge less the channel's. By our own rule, the glass's valence edge passes over one filled level for every 20 anions, which in oxides usually puts it 0.2 to 0.7 eV under the highest, and with nitrogen can put it further. Its conduction edge passes over up to as many empty levels that are spread over fewer than ten atoms.", "run_times": ["r²SCAN and HSE06 on the channel's crystal (4 atoms): 11 s on 16 vCPUs (Intel Xeon).", "melt, quench and vibrations of the glass with PET-MAD, 6 runs (108 atoms): 1,815 to 2,124 s each on 4 vCPUs (AMD EPYC).", "r²SCAN relaxation of the glass in the DFT code, 6 runs (108 atoms): 241 to 476 s each on 16 vCPUs (AMD EPYC).", "levels of the glass in the DFT code, once with HSE06 and twice with dielectric-dependent PBE0, 6 runs (108 atoms): 308 to 527 s each on 16 vCPUs (AMD EPYC, Intel Xeon).", "melt and quench of the insulator on the channel with PET-MAD, 10 runs (285 atoms): 1,039 to 3,995 s each on 16 vCPUs (AMD EPYC).", "r²SCAN relaxation of the stack in the DFT code, 10 runs (375 atoms): 354 to 911 s each on 16 vCPUs (AMD EPYC, Intel Xeon)."]}